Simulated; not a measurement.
{"formula": "Ca2LaSbO6", "space_group": "P2_1/c", "property": "electric field gradients and quadrupole couplings", "method": {"name": "r²SCAN", "program": "dft", "known_error": "In our tests on 74 crystals, 83 quadrupole couplings of various elements lay typically 10% from the measured ones, and within 25% four times in five, though small ones can be far off."}, "notes": ["The gradients are for atoms at rest. Vzz is the tensor's principal value of largest size. A coupling is the size of eQVzz/h, for the isotope's tabulated quadrupole moment Q (Stone, IAEA, INDC(NDS)-0833, 2021). A site's number counts its element's sites in the structure's order.", "Spin–orbit coupling is left out, which can move the gradients at and beside Sb. In our tests it moved some heavy elements' by next to nothing, and Bi's in Bi₂Se₃ by over half.", "The remaining notes are on the crystal's structure and ground state.", "A real form can lie above another if it is made at high pressure or temperature. DFT can also misrank two forms, as r²SCAN puts rutile above anatase, and hcp Co above bcc.", "The gap in r²SCAN is typically 20 to 30% too narrow, by our tests."], "caution": "Some of these results are doubtful; see the notes after them.", "values": {"sites": {"Ca": {"Vzz_1e21_V_per_m2": -3.29, "asymmetry": 0.7, "isotope": "43Ca", "quadrupole_coupling_size_MHz": 3.24, "highest_NQR_line_MHz": 0.659}, "La": {"Vzz_1e21_V_per_m2": -14.3, "asymmetry": 0.8, "isotope": "139La", "quadrupole_coupling_size_MHz": 71.1, "highest_NQR_line_MHz": 14.2}, "Sb": {"Vzz_1e21_V_per_m2": -2.75, "asymmetry": 0.79, "Vzz_axis": "towards a neighbouring O", "isotope": "121Sb", "quadrupole_coupling_size_MHz": 36.1, "highest_NQR_line_MHz": 9.9}, "O1": {"Vzz_1e21_V_per_m2": 7.41, "asymmetry": 0.13, "isotope": "17O", "quadrupole_coupling_size_MHz": 4.59, "highest_NQR_line_MHz": 1.37}, "O2": {"Vzz_1e21_V_per_m2": 6.79, "asymmetry": 0.38, "isotope": "17O", "quadrupole_coupling_size_MHz": 4.2, "highest_NQR_line_MHz": 1.23}, "O3": {"Vzz_1e21_V_per_m2": 7.2, "asymmetry": 0.37, "isotope": "17O", "quadrupole_coupling_size_MHz": 4.46, "highest_NQR_line_MHz": 1.3}}}, "structure": {"cell": {"a": 5.67, "b": 5.983, "c": 10.044, "beta": 124.72}, "sites": [["Ca", "4e", 0.2499, 0.0489, 0.7371], ["La", "2a", 0, 0, 0], ["Sb", "2d", 0.5, 0, 0.5], ["O", "4e", 0.155, 0.0755, 0.278], ["O", "4e", 0.2555, 0.6709, 0.0462], ["O", "4e", 0.419, 0.2248, 0.0838]], "relaxed_in": "r²SCAN", "starting_structure": "a calculated one from the Materials Project"}, "ground_state": {"method": "r²SCAN", "program": "dft", "energy_above_hull_meV_per_atom": 64, "magnetic_order": "none"}, "notes_on_the_results": {"notes": ["By Löwdin's projections, Sb's p orbital along the axis of Vzz holds 0.60 electrons, and the two across it 0.60 each on average. These counts move charge from anions to cations, so they compare only between sites with like neighbours, and to about 0.03 electron. So small an imbalance says little about the gradient.", "Where the asymmetry is near 1, Vzz's sign and axis say little.", "The remaining notes are on the crystal's structure and ground state.", "The crystal lies 64 meV per atom above another structure of this formula, one from the Materials Project in space group Pc."]}, "run_times": {"this_property": ["r²SCAN single point with electric field gradients (20 atoms, 140 k-points): 16 s on 16 vCPUs (AMD EPYC).", "r²SCAN single point (20 atoms, 140 k-points): 14 s on 16 vCPUs (AMD EPYC).", "Together these used 8.0 vCPU-minutes."]}}